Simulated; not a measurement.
{"property": "hyperfine couplings of a paramagnetic defect, as ESR and ENDOR would see them", "host": "α-Al₂O₃", "formula": "Al2O3", "defect": "a vacancy of Al", "symbol": "v_Al", "charge": 0, "spin_S": "3/2", "method": "Every coupling is calculated by DFT, and not measured, in the plane-wave PAW program VASP 6.6.1 (a patched build), with the tensors as in Szász, Hornos, Marsman and Gali (Phys. Rev. B 88, 075202). Each is under its method's name: the screened hybrid HSE06; DD-PBE0, an unscreened hybrid with a share of 1/ε∞ = 0.322 of exact exchange (with ε∞ from r²SCAN in our DFT code); the meta-GGA r²SCAN; or the GGA PBEsol. With less exact exchange a trapped carrier tends to spread further. The cell has 190 sites, on r²SCAN's lattice from our DFT code, with the Γ point alone, a cutoff of 400 eV and the PAW files Al_GW and O. The starting structure and the spin came from an earlier search over sites, shapes and spins, in r²SCAN and HSE06 in our DFT code. HSE06 relaxed it at that spin, aiming at forces under 0.05 eV/Å. Each method was then made self-consistent at that one structure and spin, from HSE06's orbitals. The contact term includes VASP's perturbative term for the core's polarisation at O, which VASP finds with a GGA's potential in every method. It leaves out the frozen core's polarisation at Al. No zero-field splitting is given, since this method can't give one for spins on heavier atoms or on separate anions. The calculation is scalar-relativistic, with no spin–orbit coupling, and so has no g shift and no orbital term. It has no vibrations either. Nuclear spins, moments and abundances are from EasySpin's table, after Stone (IAEA INDC(NDS)-0658 and 0650).", "lab_check": "For nuclei other than transition-metal guests' own, the method passed its check against 73 measured couplings of 45 centres: HSE06's median error in a coupling's size was 7%, with 65 within 30%. DD-PBE0's was 7%, r²SCAN's 10% and PBEsol's 19%. HSE06's median error in 16 measured quadrupole couplings' sizes was 8%, and 58 of 71 centres had the point group of their source's model. Signs weren't checked, and many of the measured values were read from abstracts or from others' tables. Another 8 measured centres have no finished calculation.", "known_error": "In tests in HSE06 on a few centres, the largest coupling of the atom with the most spin changed by up to 7% in a cell twice as large (5 centres, in SiC, AlN, Si₃N₄ and HfO₂), by up to 3% with a higher cutoff and finer grids (9 centres), and by under 1% when relaxed further (10). In the first two of those tests, weaker couplings changed by up to 11% and 6%. All of those were at the Γ point. For five more centres in smaller cells of InGaZnO₄, In₂O₃ and ZnO, three of them at a mean-value point, the higher cutoff and finer grids changed none by over 4%. In narrower gaps the spin reaches further, and the errors are larger: for Se⁺ in Si, in PBEsol, 512 sites on a mesh changed the nearest Si's coupling by about 20%, and a weaker one by over a factor of two. Each PAW file was tested on a few small radicals or free ions, against all-electron X2C in PySCF in the same functional, with the coupling's operator by our own code. Each isotope below has VASP's error in a for the worst test with s-like spin, and for the worst with pure p or d spin, whose a comes from polarisation alone, where there was such a test. Those errors are percentages of the all-electron HSE06 value, and a positive one lies on the side away from zero. With p or d spin, much of r²SCAN's and PBEsol's difference from HSE06 in a is this error in the core's treatment, so b and the atoms' spins compare the functionals more fairly. The field gradients weren't tested in that way. Quadrupole couplings of B, Zn, Ga, Ge and In may be somewhat off. Searching 61 defects again, with three times the random moves, found a lower state at 7 of their 183 stable charges (4%).", "definitions": "Couplings are for H = S·A·I, with the state's whole spin S, and include the sign of the isotope's magnetic moment. The isotropic part a is the contact term. The axial part b is half of the dipolar principal value of largest size, so an axial tensor has a + 2b along its axis and a − b across it. At g = 2, 28.0 MHz splits a line by 1 mT. Vzz is the electric field gradient's principal value of largest size, and η is |Vxx − Vyy|/|Vzz|. In the methods other than HSE06, b and Vzz are from the principal values whose axes lie nearest to HSE06's. An atom's spin is the net spin, in electrons, of all the space that is nearer to it than to any other atom, so a vacancy's is shared among its neighbours. The parts by angular momentum are those within its PAW sphere, which misses much of a diffuse orbital and can take in some of a neighbour's. Places are in Å from the defect's middle. They and the axes are in the Cartesian frame of the primitive cell below. A small v is a vacancy.", "notes": ["Another state, with Sz = 1/2, was relaxed too, and in HSE06 lies 0.01 eV above this one, which is too close to tell which is the ground state. That one has opposed spins, and so is a mixture of spin states, whose own energies usually lie further apart.", "The quadrupole coupling of Al may be somewhat too small, through its PAW file."], "structure_in_HSE06": {"in_words": "A 6-fold site of Al is empty.", "atoms_as_element_x_y_z_spin": ["O -1.88 -0.12 0.86 0.78", "O 1.05 -1.57 0.86 0.78", "O 0.83 1.69 0.86 0.78", "O -0.79 1.32 -1.41 0.03", "O -0.75 -1.34 -1.41 0.03", "O 1.54 0.02 -1.41 0.03", "Al 0.00 0.00 -2.45 0.00"]}, "spin_on_all_atoms_by_element": {"HSE06": {"Al": -0.04, "O": 3.04}, "DD-PBE0": {"Al": -0.04, "O": 3.04}, "r²SCAN": {"Al": -0.04, "O": 3.04}, "PBEsol": {"Al": -0.01, "O": 3.01}}, "isotopes": {"¹⁷O": {"I": "5/2", "γ/2π_MHz/T": -5.774, "Q_barn": -0.0256, "natural_abundance_percent": 0.038, "tests_on_radicals": {"with s-like spin": {"all_electron_a_in_HSE06_MHz": -275, "VASP's_error_percent": {"HSE06": 3, "r²SCAN": 15, "PBEsol": 6}}, "with pure p spin": {"all_electron_a_in_HSE06_MHz": -58.8, "VASP's_error_percent": {"HSE06": 5, "r²SCAN": 69, "PBEsol": 19}}, "VASP's_error_in_b_in_HSE06_percent": 2}}, "²⁷Al": {"I": "5/2", "γ/2π_MHz/T": 11.103, "Q_barn": 0.1466, "natural_abundance_percent": 100.0, "tests_on_radicals": {"with s-like spin": {"all_electron_a_in_HSE06_MHz": 640, "VASP's_error_percent": {"HSE06": -1, "r²SCAN": -5, "PBEsol": 0}}, "with pure p spin": {"all_electron_a_in_HSE06_MHz": -118, "VASP's_error_percent": {"HSE06": 4, "r²SCAN": 11, "PBEsol": -4}}, "VASP's_error_in_b_in_HSE06_percent": 0}}}, "about_the_shells": "No symmetry was imposed on the runs. The approximate point group has those of the crystal's operations that keep the nearby atoms within 0.07 Å (0.2 Å in a flexible network, if its bonds match), and the main spins and their couplings within 15%, in HSE06 or on a mesh if one was run. Spins and tensors are averaged over it, since the supercell and its k-point often have less symmetry than the defect. Where they split like nuclei by more than that, the group found is too low. A shell is the nuclei of one element that lie about as far from the defect's middle and whose principal values match within about 5% of the largest, by symmetry or by chance. Its values are their mean, and its place, neighbours and axis are those of one of them. Only the defect's own atoms, those with the most spin and the most strongly coupled are given, and none that lies nearly as close to the defect's image in the next cell. The values are for one frozen structure, whose spin can be gathered on fewer atoms than ESR finds. A real centre that hops or tunnels between like distortions shows their average, and one on another of the host's sites may differ.", "approximate_point_group": "C3", "shells": [{"nucleus": "¹⁷O", "count": 3, "role": "the one with the most spin in HSE06", "place_Å": "1.05 -1.57 0.86", "neighbours": "3 Al at 1.87 to 1.94 Å", "spin_on_each_atom": {"HSE06": 0.783, "DD-PBE0": 0.819, "r²SCAN": 0.7, "PBEsol": 0.592}, "spin_in_its_sphere_in_HSE06": {"s": 0.012, "p": 0.64}, "isotropic_a_MHz": {"HSE06": -16.2, "DD-PBE0": -18.2, "r²SCAN": -29.8, "PBEsol": -8.78}, "core's_part_of_a_in_HSE06_MHz": 33.9, "axial_b_MHz": {"HSE06": -40.6, "DD-PBE0": -42.2, "r²SCAN": -36.7, "PBEsol": -30.3}, "principal_values_in_HSE06_MHz": [-97.3, 24.4, 24.3], "axis_of_b_in_HSE06": "-0.63 0.78 -0.01", "quadrupole_coupling_eQVzz/h_MHz": {"HSE06": -13.1, "DD-PBE0": -13.9, "r²SCAN": -11.4, "PBEsol": -8.73}, "η_in_HSE06": 0.22}, {"nucleus": "¹⁷O", "count": 3, "place_Å": "3.07 -2.63 0.85", "from_the_nearest_atom_with_the_most_spin_Å": 2.29, "neighbours": "4 Al at 1.86 to 2.08 Å", "spin_on_each_atom": {"HSE06": 0.141, "DD-PBE0": 0.129, "r²SCAN": 0.146, "PBEsol": 0.151}, "spin_in_its_sphere_in_HSE06": {"s": 0.005, "p": 0.125}, "isotropic_a_MHz": {"HSE06": -11.3, "DD-PBE0": -12.1, "r²SCAN": -12.6, "PBEsol": -7.9}, "core's_part_of_a_in_HSE06_MHz": 6.73, "axial_b_MHz": {"HSE06": -8.25, "DD-PBE0": -7.64, "r²SCAN": -8.39, "PBEsol": -8.27}, "principal_values_in_HSE06_MHz": [-27.8, -3.11, -3.05], "axis_of_b_in_HSE06": "0.89 -0.44 -0.10", "quadrupole_coupling_eQVzz/h_MHz": {"HSE06": 3.44, "DD-PBE0": 3.33, "r²SCAN": 3.32, "PBEsol": 3.26}, "η_in_HSE06": 0.72}, {"nucleus": "²⁷Al", "count": 3, "place_Å": "-0.01 2.78 2.21", "from_the_nearest_atom_with_the_most_spin_Å": 1.93, "neighbours": "6 O at 1.82 to 1.98 Å", "spin_on_each_atom": {"HSE06": -0.006, "DD-PBE0": -0.007, "r²SCAN": -0.005, "PBEsol": -0.003}, "spin_in_its_sphere_in_HSE06": {"s": -0.003, "p": -0.004}, "isotropic_a_MHz": {"HSE06": -8.23, "DD-PBE0": -8.45, "r²SCAN": -7.17, "PBEsol": -6.23}, "axial_b_MHz": {"HSE06": 0.49, "DD-PBE0": 0.51, "r²SCAN": 0.41, "PBEsol": 0.34}, "principal_values_in_HSE06_MHz": [-8.81, -8.64, -7.26], "axis_of_b_in_HSE06": "-0.21 0.82 0.53", "quadrupole_coupling_eQVzz/h_MHz": {"HSE06": 3.12, "DD-PBE0": 3.15, "r²SCAN": 3.06, "PBEsol": 3.22}, "η_in_HSE06": 0.64}, {"nucleus": "²⁷Al", "count": 3, "place_Å": "-0.04 -2.82 1.72", "from_the_nearest_atom_with_the_most_spin_Å": 1.87, "neighbours": "6 O at 1.84 to 1.99 Å", "spin_on_each_atom": {"HSE06": -0.004, "DD-PBE0": -0.005, "r²SCAN": -0.005, "PBEsol": -0.003}, "spin_in_its_sphere_in_HSE06": {"s": -0.002, "p": -0.004}, "isotropic_a_MHz": {"HSE06": -6.63, "DD-PBE0": -6.79, "r²SCAN": -6.46, "PBEsol": -5.61}, "axial_b_MHz": {"HSE06": 0.43, "DD-PBE0": 0.44, "r²SCAN": 0.35, "PBEsol": 0.32}, "principal_values_in_HSE06_MHz": [-7.26, -6.86, -5.77], "axis_of_b_in_HSE06": "0.51 0.75 -0.42", "quadrupole_coupling_eQVzz/h_MHz": {"HSE06": -2.18, "DD-PBE0": -2.26, "r²SCAN": -1.95, "PBEsol": -1.94}, "η_in_HSE06": 0.39}, {"nucleus": "²⁷Al", "count": 3, "place_Å": "-0.05 2.67 -0.56", "from_the_nearest_atom_with_the_most_spin_Å": 1.94, "neighbours": "6 O at 1.76 to 2.08 Å", "spin_on_each_atom": {"HSE06": -0.006, "DD-PBE0": -0.007, "r²SCAN": -0.007, "PBEsol": -0.005}, "spin_in_its_sphere_in_HSE06": {"s": -0.002, "p": -0.003, "d": -0.001}, "isotropic_a_MHz": {"HSE06": -5.44, "DD-PBE0": -5.42, "r²SCAN": -5.66, "PBEsol": -5.74}, "axial_b_MHz": {"HSE06": 0.45, "DD-PBE0": 0.48, "r²SCAN": 0.35, "PBEsol": 0.28}, "principal_values_in_HSE06_MHz": [-6.0, -5.78, -4.54], "axis_of_b_in_HSE06": "0.26 -0.67 0.70", "quadrupole_coupling_eQVzz/h_MHz": {"HSE06": -5.74, "DD-PBE0": -5.98, "r²SCAN": -5.03, "PBEsol": -4.51}, "η_in_HSE06": 0.52}, {"nucleus": "¹⁷O", "count": 3, "place_Å": "-0.79 1.32 -1.41", "from_the_nearest_atom_with_the_most_spin_Å": 2.81, "neighbours": "3 Al at 1.76 to 1.86 Å", "spin_on_each_atom": {"HSE06": 0.028, "DD-PBE0": 0.018, "r²SCAN": 0.07, "PBEsol": 0.109}, "spin_in_its_sphere_in_HSE06": {"s": 0.001, "p": 0.026}, "isotropic_a_MHz": {"HSE06": -1.18, "DD-PBE0": -1.01, "r²SCAN": -2.84, "PBEsol": -1.74}, "core's_part_of_a_in_HSE06_MHz": 1.39, "axial_b_MHz": {"HSE06": -1.73, "DD-PBE0": -1.22, "r²SCAN": -3.81, "PBEsol": -5.51}, "principal_values_in_HSE06_MHz": [-4.65, 0.69, 0.41], "axis_of_b_in_HSE06": "-0.09 -0.45 0.89", "quadrupole_coupling_eQVzz/h_MHz": {"HSE06": 2.66, "DD-PBE0": 2.85, "r²SCAN": 1.79, "PBEsol": 1.28}, "η_in_HSE06": 0.66}, {"nucleus": "²⁷Al", "count": 3, "place_Å": "-4.76 -2.76 1.70", "from_the_nearest_atom_with_the_most_spin_Å": 4.0, "neighbours": "6 O at 1.85 to 1.97 Å", "spin_on_each_atom": {"HSE06": 0.006, "DD-PBE0": 0.005, "r²SCAN": 0.006, "PBEsol": 0.007}, "spin_in_its_sphere_in_HSE06": {"s": 0.001, "p": 0.003, "d": 0.002}, "isotropic_a_MHz": {"HSE06": 1.52, "DD-PBE0": 1.67, "r²SCAN": 1.52, "PBEsol": 1.57}, "axial_b_MHz": {"HSE06": 0.66, "DD-PBE0": 0.61, "r²SCAN": 0.67, "PBEsol": 0.7}, "principal_values_in_HSE06_MHz": [2.84, 0.91, 0.81], "axis_of_b_in_HSE06": "0.49 0.73 -0.48", "quadrupole_coupling_eQVzz/h_MHz": {"HSE06": 2.72, "DD-PBE0": 2.69, "r²SCAN": 2.54, "PBEsol": 2.47}, "η_in_HSE06": 0.71}, {"nucleus": "²⁷Al", "count": 3, "place_Å": "2.36 -4.11 -0.02", "from_the_nearest_atom_with_the_most_spin_Å": 3.0, "neighbours": "6 O at 1.86 to 1.97 Å", "spin_on_each_atom": {"HSE06": -0.002, "DD-PBE0": -0.002, "r²SCAN": -0.002, "PBEsol": -0.001}, "spin_in_its_sphere_in_HSE06": {"p": -0.001}, "isotropic_a_MHz": {"HSE06": -1.06, "DD-PBE0": -0.98, "r²SCAN": -1.25, "PBEsol": -1.32}, "axial_b_MHz": {"HSE06": 0.29, "DD-PBE0": 0.3, "r²SCAN": 0.26, "PBEsol": 0.23}, "principal_values_in_HSE06_MHz": [-1.42, -1.29, -0.49], "axis_of_b_in_HSE06": "-0.41 0.86 0.30", "quadrupole_coupling_eQVzz/h_MHz": {"HSE06": 1.39, "DD-PBE0": 1.42, "r²SCAN": 1.32, "PBEsol": 1.31}, "η_in_HSE06": 0.29}], "agreement_between_methods": {"about": "Each is against HSE06. The overlap is 1 − Σ|s − s′|/Σ(|s| + |s′|) over all atoms, and is 1 where their spins are the same. The counts and the mean are over the shells above that have a principal value of 5 MHz or more in HSE06, and the mean is of the changes' sizes, in the principal value whose axis lies nearest to that of HSE06's largest.", "DD-PBE0": {"overlap_of_the_atoms'_spins": 0.97, "shells_with_the_same_sign_of_a": "5 of 5", "same_strongest_shell": true, "mean_change_in_the_largest_principal_value_percent": 2}, "r²SCAN": {"overlap_of_the_atoms'_spins": 0.92, "shells_with_the_same_sign_of_a": "5 of 5", "same_strongest_shell": true, "mean_change_in_the_largest_principal_value_percent": 6}, "PBEsol": {"overlap_of_the_atoms'_spins": 0.81, "shells_with_the_same_sign_of_a": "5 of 5", "same_strongest_shell": true, "mean_change_in_the_largest_principal_value_percent": 17}}, "host_crystal": {"space_group": "R-3c", "primitive_cell_Å": ["-4.7596 0.0000 0.0000", "2.3798 -4.1219 0.0000", "-2.3798 1.3740 4.3321"], "supercell_matrix": [[-2, -3, -1], [0, 2, -1], [3, 0, -1]], "nearest_image_Å": 12.7}, "run_times": ["a rough start in PBEsol or PBEsol+U, an HSE06 relaxation, and the couplings in HSE06 and then in the three other methods, in VASP (189 atoms): 5,089 s on 16 vCPUs (AMD EPYC).", "a rough start in PBEsol or PBEsol+U and an HSE06 relaxation of the other state, in VASP (189 atoms): 997 s on 16 vCPUs (AMD EPYC)."]}